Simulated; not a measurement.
{"formula": "K3Li2TlF9", "space_group": "P-3m1", "property": "relaxed structure and formation energy", "method": {"name": "r²SCAN", "program": "dft", "known_error": "On oxides and halides in our tests, it missed measured formation enthalpies by 0.07 eV per atom and volumes by 1% on average. Its competing phases and elements may have used any of our builds. Put on one zero, their energies agreed within 0.13 meV per atom in nine of ten, but about one magnetic run in fifty ended in another state."}, "notes": ["A learned potential took the relaxation's first steps, and DFT finished it. No distortion of lower symmetry was looked for, except any that an order of spins or orbitals brings, so the crystal may be unstable against one.", "The values with spin–orbit coupling rest on a further run, with no atom moved and the spins started along c. All the others leave it out.", "The hull is built from a list of measured and predicted phases of these elements, in the same method. Most of those were relaxed by a learned potential and then loosely by DFT, which in a few left the potential's cell as it was.", "Without spin–orbit coupling, which lowers free atoms of Tl, Pb, Bi and Po, the cohesive energy is too high.", "The states at the Fermi level are averaged over about 0.1 eV.", "A label such as K1 counts that element's sites, in the structure's order.", "The formation energy is relative to bcc K, bcc Li, hcp Tl and F₂ molecules.", "Our list of phases has no other structure of this formula, so none was compared.", "Without a U, r²SCAN can turn an insulating oxide or halide with moments into a metal.", "r²SCAN can give a metal moments that are too large, or that the real one lacks, and can choose the wrong order."], "caution": "Some of these results are doubtful; see the notes after them.", "structure": {"cell": {"a": 5.72, "c": 7.381}, "sites": [["K", "1a", 0, 0, 0], ["K", "2d", "1/3", "2/3", 0.3055], ["Li", "2d", "1/3", "2/3", 0.8263], ["Tl", "1b", 0, 0, 0.5], ["F", "3e", 0.5, 0, 0], ["F", "6i", 0.1719, 0.8281, 0.677]], "relaxed_in": "r²SCAN", "before_relaxation": {"source": "a calculated one from the Alexandria database", "space_group": "P-3m1", "cell": {"a": 5.871, "c": 7.455}, "sites": [["K", "1a", 0, 0, 0], ["K", "2d", "1/3", "2/3", 0.3011], ["Li", "2d", "1/3", "2/3", 0.8378], ["Tl", "1b", 0, 0, 0.5], ["F", "3e", 0.5, 0, 0], ["F", "6i", 0.1703, 0.8297, 0.6764]]}}, "values": {"formation_energy_eV_per_atom": -2.581, "energy_above_hull_meV_per_atom": 59, "cohesive_energy_eV_per_atom": 3.63, "band_gap_eV": 0.0, "states_at_fermi_level_per_eV_per_atom": 0.49, "unenhanced_sommerfeld_coefficient_mJ_per_K2_per_mol_of_atoms": 1.16, "density_g_per_cm3": 4.02, "volume_Å3_per_atom": 13.94, "magnetic_order": "ferromagnetic", "kind_of_order_is_decided_in_this_method": false, "net_moment_μB_per_formula_unit": 1.0, "formation_energy_with_spin_orbit_eV_per_atom": -2.573, "band_gap_with_spin_orbit_eV": 0.0, "states_at_fermi_level_with_spin_orbit_per_eV_per_atom": 0.51, "dimensions_of_bonding": 3, "is_polar": false, "nearest_neighbours_Å": {"Li–F": 1.94, "Tl–F": 2.15, "K–F": 2.79}, "neighbours": {"K1": "12 F (6 at 2.86 and 6 at 2.93 Å) [KF₁₂ cuboctahedron]", "K2": "12 F (3 at 2.79, 6 at 2.86 and 3 at 3.17 Å) [KF₁₂ cuboctahedron]", "Li": "6 F (3 at 1.94 and 3 at 2.09 Å) [LiF₆ octahedron]", "Tl": "6 F at 2.15 Å [TlF₆ octahedron, angles 87 to 93°]", "F1": "2 Li at 2.09 Å (180° apart) and 4 K (2 at 2.79 and 2 at 2.86 Å)", "F2": "1 Li at 1.94 Å, 1 Tl at 2.15 Å and 4 K (2 at 2.86, 1 at 2.93 and 1 at 3.17 Å)"}, "shortest_distances_of_other_pairs_Å": {"K–Li": 3.44, "K–Tl": 3.6, "K–K": 4.0}, "lowest_mixture_of_other_formulas": [{"formula": "K2TlF5", "space_group": "Pnma", "share_of_atoms": 0.533, "formation_energy_eV_per_atom": -2.596, "structure_is_from": "Alexandria"}, {"formula": "LiF", "space_group": "Fm-3m", "share_of_atoms": 0.267, "formation_energy_eV_per_atom": -3.171, "structure_is_from": "the Materials Project"}, {"formula": "KF2", "space_group": "I4/mmm", "share_of_atoms": 0.2, "formation_energy_eV_per_atom": -2.048, "structure_is_from": "our own calculations"}], "energy_above_that_mixture_meV_per_atom": 59}, "notes_on_the_results": {"notes": ["Through its 6 F, Li shares corners with 3 Li (Li–F–Li 180°) and 3 Tl. Through its 6 F, Tl shares corners with 6 Li. That count leaves out K.", "The magnetic order is undecided, since the lowest states are too close to rank with confidence.", "Its Fermi level lies about 0.1 eV below a gap of about 4.5 eV, with 1 hole between them for every 15 atoms."]}, "run_times": {"relaxation_and_ground_state": ["The learned potential PET-MAD, first guess at the structure, which DFT may not use (15 atoms): 18 s on 4 vCPUs (AMD EPYC).", "r²SCAN single point, 3 runs (15 atoms): from 6 s (144 k-points, light settings) to 23 s (48 k-points, spin-polarised) on 4 vCPUs, summing to 45 s.", "r²SCAN single point, 8 runs (spin-polarised): from 13 s to 41 s (both of those: 30 atoms, 72 k-points, light settings) on 16 vCPUs (Intel Xeon), summing to 3.3 min.", "r²SCAN relaxation (15 atoms, 240 k-points, spin-polarised, 9 steps): 32 s on 16 vCPUs (Intel Xeon).", "r²SCAN single point with band energies, 2 runs (15 atoms, 486 k-points, spin-polarised): 7 s (bands at 6 k-points) and 26 s (bands at 131 k-points) on 16 vCPUs.", "r²SCAN single point with density of states (15 atoms, 100 k-points, 800-point k-mesh for the density of states, spin-polarised): 25 s on 16 vCPUs (Intel Xeon).", "r²SCAN+SOC single point with density of states (15 atoms, 100 k-points, 800-point k-mesh for the density of states): 62 s on 16 vCPUs (Intel Xeon).", "Together these used 97 vCPU-minutes."]}}